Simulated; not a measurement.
{"formula": "Ni3PtSi4", "space_group": "P2_1/m", "property": "a calculation that gave no result", "of": {"calculation": "a search for hops in a learned potential", "settings": {"ion": "Si", "by": "vacancy"}}, "method": {"name": "a search for hops in a learned potential, for the crystal as relaxed in r²SCAN", "program": "UPET 0.3.1, and the DFT code"}, "structure": {"cell": {"a": 5.217, "b": 3.423, "c": 11.401, "beta": 90.28}, "sites": [["Ni", "2e", 0.0028, 0.25, 0.3506], ["Ni", "2e", 0.5063, 0.25, 0.9011], ["Ni", "2e", 0.5065, 0.25, 0.4096], ["Pt", "2e", 0.0048, 0.25, 0.8423], ["Si", "2e", 0.1781, 0.25, 0.5401], ["Si", "2e", 0.2009, 0.25, 0.0415], ["Si", "2e", 0.6632, 0.25, 0.219], ["Si", "2e", 0.676, 0.25, 0.6957]], "relaxed_in": "r²SCAN", "starting_structure": "an ordered model of a disordered alloy, made by putting other elements into a structure from the Materials Project or the Crystallography Open Database and relaxing it with the learned potential PET-OMat"}, "ground_state": {"method": "r²SCAN", "program": "dft", "energy_above_hull_meV_per_atom": 6, "magnetic_order": "none"}, "notes_on_the_results": {"notes": ["No barrier is given for Si by vacancies, since the lowest path that was found between Si's own sites needs a hop of 2.65 Å, while Ni's lie 2.26 Å from them, so that a cycle of jumps through those, which isn't tried, may be lower. So DFT had no sound path to calculate. The search ran in the learned potential PET-MAD, in a supercell of 64 atoms that repeats every 8.6 Å, with the crystal's lattice held. The vacancy and its saddles were then relaxed again in a cell of 256 atoms (15.4 Å), whose energies are given. The vacancy is lowest at Si4. It is as low at Si3, 0.01 eV higher at Si2 and 0.34 eV higher at Si1. Energies are counted from the vacancy's lowest form. The vacancy's lowest hops are one from Si4 to Si3, of 2.65 Å, with its saddle at 0.84 eV; one from Si3 to Si3, of 3.42 Å along b, at 1.28 eV; one from Si3 to Si2, of 3.14 Å in the ac plane, at 1.31 eV; one from Si1 to Si1, of 2.68 Å, at 1.32 eV; one from Si4 to Si1, of 3.28 Å, at 1.35 eV. Of 20 candidate hops, 17 were followed to a saddle. As the potential relaxes them, without DFT, the hops that it followed to a saddle cross the crystal along b at 0.84 eV, which fails a check and may be far off. That figure doesn't count as a value. Every barrier, place, length and energy here, but the perfect crystal's, comes from structures that the learned potential relaxed and DFT didn't. Within one search, any second potential only recalculates the energies, with no atom moved, and its figures aren't given here."]}, "run_times": {"this_calculation": ["The learned potential PET-MAD, relaxations and nudged elastic bands for a vacancy's hops (63 atoms, at least 17 paths, minima and saddles relaxed again with 255 atoms): 15 min on 16 vCPUs (AMD EPYC)."]}}